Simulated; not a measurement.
{"formula": "Rh2CuGa", "space_group": "P4/mmm", "property": "optical response and colour of a metal", "method": {"name": "r²SCAN", "program": "dft", "known_error": "In our tests on 21 metals, its reflectance near 633 nm missed the measured one by 4 percentage points in the median, but by 19 to 28 in copper, TiN and AuAl₂, and in an earlier test by 38 in VN."}, "notes": ["The spectrum is that of independent particles, without local fields or spin–orbit coupling. The free electrons' damping isn't calculated, but taken as 0.1 eV. The transitions between bands are smeared by 0.1 eV, and their lifetimes, which would smooth peaks and dips, are left out.", "A reflectance is a flat surface's at normal incidence, and the colour is that of its mirror reflection in daylight. They and ε are means over polarisations. The film is free-standing and has that mean ε, and the sunlight is AM1.5G. The sphere is far smaller than the wavelength, and a value for a range is a mean over photon energy.", "r²SCAN puts the filled d bands of Cu too high, so any transitions from them begin too low, in a true metal by some tenths of an eV.", "The lowest plasmon is taken as the first energy at which ε₁ rises through zero with an ε₂ under 2, or under 5 if that zero is sharp. The strongest peak of energy loss can lie far higher. Over 8 eV ε₁ often grazes zero, so the plasmon can be many eV wide, and another zero could have counted. Its energy hasn't been tested against measurement."], "caution": "The crystal's structure or ground state is in some doubt; see the notes after the results.", "structure": {"cell": {"a": 4.193, "c": 2.972}, "sites": [["Rh", "2e", 0, 0.5, 0.5], ["Cu", "1a", 0, 0, 0], ["Ga", "1c", 0.5, 0.5, 0]], "relaxed_in": "r²SCAN", "starting_structure": "a calculated one from the Alexandria database"}, "values": {"unscreened_plasma_energy_of_free_electrons_eV": 4.88, "least_unscreened_plasma_energy_over_polarisations_eV": 4.69, "polarisation_of_plasmon_and_onset": "along c", "lowest_plasmon_eV": 16.01, "interband_onset_eV": null, "reflectance_percent": {"450 nm": 52, "550 nm": 54, "633 nm": 55, "650 nm": 55}, "permittivity_at_633_nm": {"ε1": -1.1, "ε2": 20}, "interband_ε2": {"0.5 eV": 68, "0.75 eV": 44, "1 eV": 30, "1.25 eV": 21, "1.5 eV": 19, "2 eV": 19, "3 eV": 14, "5 eV": 5.2}, "plasmonic_quality_−ε1/ε2_at_633_nm": 0.05, "colour_CIELAB": {"L*": 79, "a*": -1, "b*": 2, "C*": 2}, "sunlight_absorbed_by_an_opaque_piece_percent": 39, "daylight_through_a_10_nm_film_percent": 23, "width_of_hyperbolic_range_eV": 0.0, "absorption_of_a_small_sphere_in_water_um2_per_um3": {"400 to 700 nm": 16, "700 to 1350 nm": 6.1}, "mean_interband_ε2_from_800_to_2500_nm": 34}, "ground_state": {"method": "r²SCAN", "program": "dft", "energy_above_hull_meV_per_atom": 38, "magnetic_order": "none"}, "notes_on_the_results": {"notes": ["The free electrons' plasma energy is 4.88 eV (4.7 across c and 5.2 along c). The plasmon is given for light polarised along c, where the crystal conducts best. That polarisation's ε₁ first rises through zero at 5.28 eV, but with an ε₂ of 4.3 that is too damped to count as a plasmon. With such a loss a zero counts only if its width is under a fifth of its energy, and this one's width is 2.82 eV. The lowest zero that is sharp, or has little loss, is the plasmon at 16.01 eV.", "Up to 8 eV, the mean ε₂ of the transitions between bands has a local peak of 7.0 at 6.6 eV. For light polarised along c, the ε₂ of the transitions between bands is already over 1 at 0.3 eV, the lowest energy that is looked at, so no onset is given. A clear window, in which it stays under 1 just above the plasmon, is looked for only where the plasmon lies under 5 eV.", "Between 0.5 and 5 eV, a small sphere of it in water absorbs with its most prominent peak at 4.88 eV, where its cross-section for each volume is 77 μm² per μm³ and ε is −1.2 + 5.3i for the polarisation that absorbs most. The sphere's plasmon needs ε₁ near −3.5 and a small ε₂.", "From 7.43 eV to 7.71 eV, ε₁ is negative for one polarisation and positive for another, and that is the widest of several such stretches. But to count as hyperbolic it has to be larger in size than ε₂ in both, and no such range is 0.05 eV wide. Within that stretch it comes nearest at 7.52 eV, where ε is −0.07 + 5.6i across c and 0.66 + 5.2i along c.", "The remaining notes are on the crystal's structure and ground state.", "Another structure of this formula, one from the Materials Project in space group Fm-3m, lies 20 meV per atom below the crystal."]}, "run_times": {"this_property": ["r²SCAN single point with independent-particle optics (4 atoms, 1,152 k-points, 576-point k-mesh for the optics, 62 bands, k·p interpolation between the k-points): 41 s on 4 vCPUs (Intel Xeon)."]}}